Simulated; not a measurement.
{"formula": "C6H5BrN2O", "space_group": "P2_1/c", "property": "band gap", "method": {"name": "HSE06, without phonons or spin–orbit coupling, but for the values that name the coupling", "program": "dft", "known_error": "In our tests on crystals of molecules or rare-gas atoms, HSE06's gap was 2 to 4.6 eV narrower than our G₀W₀'s and 3.8 narrower than one measured band gap, though 0.3 above one edge of absorption."}, "structure": {"cell": {"a": 12.791, "b": 6.322, "c": 8.341, "beta": 98.14}, "sites": [["C", "4e", 0.1052, 0.098, 0.1435], ["C", "4e", 0.1843, 0.5167, 0.5598], ["C", "4e", 0.1943, 0.7341, 0.5755], ["C", "4e", 0.2704, 0.6641, -0.0001], ["C", "4e", 0.3203, 0.0021, 0.9143], ["C", "4e", 0.3372, 0.7155, 0.4195], ["H", "4e", 0.0184, 0.135, 0.638], ["H", "4e", 0.092, 0.1638, 0.4756], ["H", "4e", 0.1427, 0.6806, 0.1451], ["H", "4e", 0.2782, 0.4933, 0.0042], ["H", "4e", 0.3993, 0.7128, 0.8625], ["O", "4e", 0.0755, 0.019, 0.2657], ["N", "4e", 0.072, 0.216, 0.5824], ["N", "4e", 0.2455, 0.101, 0.9764], ["Br", "4e", 0.4139, 0.1776, 0.8123]], "relaxed_in": "r²SCAN+rVV10", "starting_structure": "a measured one from the Crystallography Open Database"}, "values": {"band_gap_eV": 4.33, "gap_type": "direct", "valence_top_at": "Γ", "conduction_bottom_at": "Γ", "least_direct_gap_eV": 4.33, "band_gap_with_spin_orbit_eV": 4.32}, "ground_state": {"method": "r²SCAN+rVV10", "program": "dft", "energy_above_hull_meV_per_atom": 263, "band_gap_eV": 3.48, "magnetic_order": "none"}, "notes_on_the_results": {"notes": ["The gap with spin–orbit coupling is HSE06's, less the 0.01 eV that the coupling takes from the gap in r²SCAN on this structure.", "The remaining notes are on the crystal's structure and ground state.", "Its volume ends 6% smaller than in the measured structure from which it began. The calculation leaves out thermal and zero-point expansion."]}, "run_times": {"this_property": ["HSE06 single point with band energies (60 atoms, 12 k-points, bands at 8 k-points): 25 s on 32 vCPUs (AMD EPYC).", "r²SCAN single point, 2 runs (60 atoms): 8 s (18 k-points) and 10 s (60 k-points) on 16 vCPUs (AMD EPYC).", "r²SCAN single point with band energies, 2 runs (60 atoms, 18 k-points): 8 s (bands at 15 k-points) and 19 s (bands at 42 k-points) on 16 vCPUs (AMD EPYC).", "r²SCAN+SOC single point with band energies (60 atoms, 18 k-points, with a search for the band edges over many further k-points): 19 s on 16 vCPUs (AMD EPYC).", "Together these used 30 vCPU-minutes.", "Of these, the runs added for a study of the band edges with spin–orbit coupling (methods run: r²SCAN, r²SCAN+SOC) used 17 vCPU-minutes.", "A calculation may also rest on runs that weren't added for it."]}}